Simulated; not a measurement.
{"formula": "Zr2GaGe3", "space_group": "Amm2", "property": "electron–phonon coupling and superconductivity", "method": {"name": "Harmonic phonons and their coupling to the electrons by linear response in r²SCAN, without spin–orbit coupling, and then the isotropic Eliashberg equations, with an assumed μ* of 0.13, the conventional value (arXiv:cond-mat/9604124), which we take at the phonons' root mean square energy", "program": "dft", "known_error": "In our tests on 39 superconductors it gave 0.3 to 5.5 times the measured transition temperature, and typically 1.3 times, on 20 its λ was typically 1.5 times the value inferred from experiment, and a few metals that hardly superconduct, or don't, got transitions of up to 12 K."}, "notes": ["The mesh of phonons stands for a supercell 11 Å wide. The electrons' smearing of 0.4 eV, with which the phonons were calculated, can hide a weak charge-density wave. For the sums over the Fermi surface, the phonons and their coupling were interpolated onto a much denser mesh.", "A transition temperature of zero means that none was found down to 0.1 K."], "caution": "Some of these results are doubtful; see the notes after them.", "values": {"electron_phonon_coupling_lambda": 0.27, "lambda_by_the_element_that_moves": {"Zr": 0.09, "Ga": 0.05, "Ge": 0.13}, "three_lowest_branches_share_of_lambda_percent": 20, "most_strongly_coupled_share_of_the_zone_that_gives_half_of_lambda_percent": 39, "superconducting_temperature_K": 0.0, "superconducting_temperature_at_other_mu_star_K": {"0.10": 0, "0.16": 0}, "superconducting_temperature_anisotropic_K": 0.0, "sommerfeld_coefficient_with_phonon_enhancement_mJ_per_K2_per_mol_of_formula_units": 4.6, "states_of_both_spins_at_fermi_level_per_eV_per_atom": 0.26, "plasma_energy_eV": 3.9, "root_mean_square_fermi_speed_1e6_m_per_s": 0.64, "coupling_weighted_logarithmic_mean_phonon_energy_meV": 18, "coupling_weighted_root_mean_square_phonon_energy_meV": 20, "lambda_times_mean_square_phonon_energy_meV2": 110, "phonon_energy_below_which_half_of_lambda_lies_meV": 20, "highest_phonon_energy_meV": 32}, "structure": {"cell": {"a": 3.78, "b": 3.82, "c": 15.059}, "sites": [["Zr", "2a", 0, 0, 0], ["Zr", "2b", 0.5, 0, 0.2042], ["Ga", "2a", 0, 0, 0.3519], ["Ge", "2a", 0, 0, 0.6625], ["Ge", "2b", 0.5, 0, 0.5407], ["Ge", "2b", 0.5, 0, 0.8523]], "relaxed_in": "r²SCAN", "starting_structure": "a guess, made by putting other elements into another crystal's structure, and relaxing or resizing it with learned potentials"}, "ground_state": {"method": "r²SCAN", "program": "dft", "energy_above_hull_meV_per_atom": 0, "magnetic_order": "none"}, "notes_on_the_results": {"notes": ["With an eighth of the points on the mesh for the Fermi surface, λ comes out within 1%. The full mesh's density of states is within 3% of the converged one. The phonons' own mesh wasn't refined. The phonons were calculated directly at none of the wavevectors that would double the primitive cell, so an instability there could be missed."]}, "run_times": {"this_property": ["r²SCAN single point, 2 runs (6 atoms): 7 s (72 k-points) and 20 s (800 k-points) on 4 vCPUs (Intel Xeon).", "r²SCAN relaxation (6 atoms, 384 k-points, 5 steps): 26 s on 4 vCPUs (Intel Xeon).", "r²SCAN DFPT electron–phonon coupling with its ground state, Boltzmann resistivity and Eliashberg equations (6 atoms, 405 k-points, 15-point q-mesh, 7,680-point fine k- and q-mesh): 15 min on 60 vCPUs (Intel Xeon).", "Together these used 15 vCPU-hours."]}}